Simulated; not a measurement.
{"formula": "V2MnPd8", "space_group": "C2/m", "property": "electric field gradients and quadrupole couplings", "method": {"name": "r²SCAN", "program": "our DFT code", "known_error": "In our tests on 74 crystals, none a known magnet or with a U, 83 quadrupole couplings lay typically 10% from the measured ones, but small ones can be far off, and in four salts with nearly degenerate d orbitals Fe's Mössbauer splittings were mostly 1.6 to 3 times too large."}, "notes": ["The gradients are for atoms at rest. Vzz is the tensor's principal value of largest size. A coupling is the size of eQVzz/h, for the isotope's tabulated quadrupole moment Q (Stone, IAEA, INDC(NDS)-0833, 2021). A site's number counts its element's sites in the structure's order.", "The gradients are those of the magnetic state, whose order, uneven filling of the orbitals or slight distortion can give a site a gradient or an asymmetry that the structure's symmetry forbids. Where it makes a site's atoms differ, the largest is given. An NQR line leaves out the hyperfine field of that order, which would split it.", "The remaining notes are on the crystal's structure and ground state.", "r²SCAN can give a metal moments that are too large, or that the real one lacks, and can choose the wrong order."], "caution": "Some of these results are doubtful; see the notes after them.", "values": {"sites": {"V": {"Vzz_1e21_V_per_m2": 1.12, "asymmetry": 0.54, "Vzz_axis": "at 47° to its shortest bond (to Pd)", "isotope": "51V", "quadrupole_coupling_size_MHz": 1.41, "highest_NQR_line_MHz": 0.294}, "Mn": {"Vzz_1e21_V_per_m2": -1.28, "asymmetry": 0.47, "isotope": "55Mn", "quadrupole_coupling_size_MHz": 10.2, "highest_NQR_line_MHz": 2.95}, "Pd1": {"Vzz_1e21_V_per_m2": 4.23, "asymmetry": 0.48, "isotope": "105Pd", "quadrupole_coupling_size_MHz": 67.4, "highest_NQR_line_MHz": 19.4}, "Pd2": {"Vzz_1e21_V_per_m2": 4.06, "asymmetry": 0.27, "isotope": "105Pd", "quadrupole_coupling_size_MHz": 64.8, "highest_NQR_line_MHz": 19.2}, "Pd3": {"Vzz_1e21_V_per_m2": -5.85, "asymmetry": 0.89, "isotope": "105Pd", "quadrupole_coupling_size_MHz": 93.4, "highest_NQR_line_MHz": 25.1}, "Pd4": {"Vzz_1e21_V_per_m2": 3.76, "asymmetry": 0.03, "isotope": "105Pd", "quadrupole_coupling_size_MHz": 60.0, "highest_NQR_line_MHz": 18.0}}}, "structure": {"cell": {"a": 13.871, "b": 3.944, "c": 6.159, "beta": 106.25}, "sites": [["V", "4i", 0.2758, 0, 0.3538], ["Mn", "2a", 0, 0, 0], ["Pd", "4i", 0.098, 0, 0.4579], ["Pd", "4i", 0.1809, 0, 0.9172], ["Pd", "4i", 0.3564, 0, 0.8014], ["Pd", "4i", 0.4545, 0, 0.2702]], "relaxed_in": "r²SCAN", "starting_structure": "a calculated one from the Alexandria database"}, "ground_state": {"method": "r²SCAN", "program": "our DFT code", "energy_above_hull_meV_per_atom": 28, "magnetic_order": "ferrimagnetic"}, "notes_on_the_results": {"notes": ["By Löwdin's projections, V's d orbitals hold 3.70 electrons, and dxy + dx²−y² − (dxz + dyz)/2 − dz² is +0.05, with z along the axis of Vzz. These counts move charge from anions to cations, so they compare only between sites with like neighbours, and to about 0.03 electron. A positive imbalance makes Vzz more positive, but uneven p orbitals, which aren't counted, often outweigh it.", "The gradient at Pd1, Pd2, Pd3 and Pd4 is what is left of large parts that cancel. In our repeats of gradients over 0.3 × 10²¹ V/m² that passed our other checks, our DFT code's and VASP's sizes differed by over a quarter at 3 of 36 sites of Pd and 12 of 55 of Pt.", "At Mn, Pd1, Pd2, Pd3 and Pd4, a coarser mesh of k-points may change the gradient by up to a quarter, or by 0.04 × 10²¹ V/m² where it is small.", "Where the asymmetry is near 1, Vzz's sign and axis say little."]}, "run_times": {"this_property": ["Our DFT code, r²SCAN single point with electric field gradients, 2 runs (11 atoms, spin-polarised): 2.3 min (600 k-points) and 5.0 min (1,280 k-points) on 16 vCPUs (Intel Xeon).", "Our DFT code, r²SCAN single point (11 atoms, 600 k-points, spin-polarised): 2.8 min on 16 vCPUs (Intel Xeon).", "Together these used 2.7 vCPU-hours."]}}